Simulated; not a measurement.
{"formula": "Li2La2Ti3O10", "space_group": "I4/mmm", "property": "infrared spectrum", "method": {"name": "r²SCAN, from the harmonic vibrations at Γ and the Born charges", "program": "dft", "known_error": "In our tests of r²SCAN on 200 measured infrared and Raman lines of 41 crystals, half of the frequencies were within 1.6% and nine in ten within 7%, soft ones worst, but no intensity was compared with a measurement."}, "notes": ["Only a few kinds of bond are examined in naming a mode's motion, so it may also stretch others.", "The lines are at their harmonic, transverse frequencies. Stability away from Γ wasn't calculated. Intensities are areas, averaged over directions and for a mole of the formula as it's written. A relative one has the largest as 100, and is null where symmetry forbids the line. Brackets give the direction of the field that is absorbed. Only the main shares of the kinetic energy are given.", "The remaining notes are on the crystal's structure and ground state.", "The gap in r²SCAN is typically 20 to 30% too narrow, by our tests."], "values": {"infrared_active_lines": 16, "strongest_line_cm-1": 70, "its_intensity_km_per_mol": 4214, "total_intensity_km_per_mol": 25378, "highest_polar_longitudinal_frequency_cm-1": 888, "lines": [{"frequency_cm-1": 66, "symmetry": "Eg", "relative_intensity": null, "raman_active": true, "kinetic_energy": "La 83%"}, {"frequency_cm-1": 70, "symmetry": "Eu (⊥ c)", "relative_intensity": 100, "raman_active": false, "kinetic_energy": "O 68%, La 30%"}, {"frequency_cm-1": 111, "symmetry": "A1g", "relative_intensity": null, "raman_active": true, "kinetic_energy": "La 62%, O 21%, Ti 17%"}, {"frequency_cm-1": 127, "symmetry": "Eu (⊥ c)", "relative_intensity": 0, "raman_active": false, "kinetic_energy": "Ti 45%, O 37%"}, {"frequency_cm-1": 158, "symmetry": "A2u (∥ c)", "relative_intensity": 28, "raman_active": false, "kinetic_energy": "O 46%, Ti 32%, Li 18%"}, {"frequency_cm-1": 158, "symmetry": "Eg", "relative_intensity": null, "raman_active": true, "kinetic_energy": "Ti 62%, O 22%, La 16%"}, {"frequency_cm-1": 181, "symmetry": "Eu (⊥ c)", "relative_intensity": 50, "raman_active": false, "kinetic_energy": "Ti 68%, O 20%"}, {"frequency_cm-1": 190, "symmetry": "A2u (∥ c)", "relative_intensity": 0, "raman_active": false, "kinetic_energy": "La 48%, Ti 30%, O 17%"}, {"frequency_cm-1": 204, "symmetry": "B1g", "relative_intensity": null, "raman_active": true, "kinetic_energy": "Li 77%, O 23%"}, {"frequency_cm-1": 212, "symmetry": "Eu (⊥ c)", "relative_intensity": 60, "raman_active": false, "kinetic_energy": "O 86%"}, {"frequency_cm-1": 221, "symmetry": "B2u", "relative_intensity": null, "raman_active": false, "kinetic_energy": "O 100%"}, {"frequency_cm-1": 222, "symmetry": "Eu (⊥ c)", "relative_intensity": 70, "raman_active": false, "kinetic_energy": "Ti 50%, O 35%"}, {"frequency_cm-1": 224, "symmetry": "A1g", "relative_intensity": null, "raman_active": true, "kinetic_energy": "Ti 45%, La 34%, O 21%"}, {"frequency_cm-1": 247, "symmetry": "Eg", "relative_intensity": null, "raman_active": true, "kinetic_energy": "O 76%, Ti 23%", "motion": "stretches Ti–O"}, {"frequency_cm-1": 273, "symmetry": "Eu (⊥ c)", "relative_intensity": 38, "raman_active": false, "kinetic_energy": "O 89%"}, {"frequency_cm-1": 276, "symmetry": "A2u (∥ c)", "relative_intensity": 48, "raman_active": false, "kinetic_energy": "O 42%, Li 32%, Ti 25%"}, {"frequency_cm-1": 301, "symmetry": "Eg", "relative_intensity": null, "raman_active": true, "kinetic_energy": "O 99%"}, {"frequency_cm-1": 303, "symmetry": "B2u", "relative_intensity": null, "raman_active": false, "kinetic_energy": "O 100%"}, {"frequency_cm-1": 322, "symmetry": "B1g", "relative_intensity": null, "raman_active": true, "kinetic_energy": "O 77%, Li 23%"}, {"frequency_cm-1": 367, "symmetry": "Eg", "relative_intensity": null, "raman_active": true, "kinetic_energy": "O 96%"}, {"frequency_cm-1": 382, "symmetry": "Eu (⊥ c)", "relative_intensity": 34, "raman_active": false, "kinetic_energy": "Li 59%, O 40%"}, {"frequency_cm-1": 438, "symmetry": "Eg", "relative_intensity": null, "raman_active": true, "kinetic_energy": "Li 98%"}, {"frequency_cm-1": 461, "symmetry": "A2u (∥ c)", "relative_intensity": 5, "raman_active": false, "kinetic_energy": "O 62%, Ti 28%"}, {"frequency_cm-1": 505, "symmetry": "A2u (∥ c)", "relative_intensity": 24, "raman_active": false, "kinetic_energy": "O 45%, Li 28%, Ti 26%"}, {"frequency_cm-1": 506, "symmetry": "A1g", "relative_intensity": null, "raman_active": true, "kinetic_energy": "O 87%"}, {"frequency_cm-1": 543, "symmetry": "Eu (⊥ c)", "relative_intensity": 27, "raman_active": false, "kinetic_energy": "O 99%", "motion": "stretches Ti–O"}, {"frequency_cm-1": 546, "symmetry": "Eg", "relative_intensity": null, "raman_active": true, "kinetic_energy": "O 99%", "motion": "stretches Ti–O"}, {"frequency_cm-1": 587, "symmetry": "A2u (∥ c)", "relative_intensity": 40, "raman_active": false, "kinetic_energy": "O 85%", "motion": "stretches Ti–O"}, {"frequency_cm-1": 595, "symmetry": "Eu (⊥ c)", "relative_intensity": 57, "raman_active": false, "kinetic_energy": "O 99%", "motion": "stretches Ti–O"}, {"frequency_cm-1": 673, "symmetry": "A1g", "relative_intensity": null, "raman_active": true, "kinetic_energy": "O 98%", "motion": "stretches Ti–O"}, {"frequency_cm-1": 825, "symmetry": "A2u (∥ c)", "relative_intensity": 20, "raman_active": false, "kinetic_energy": "O 76%, Ti 21%", "motion": "stretches Ti–O"}, {"frequency_cm-1": 854, "symmetry": "A1g", "relative_intensity": null, "raman_active": true, "kinetic_energy": "O 73%, Ti 27%", "motion": "stretches Ti–O"}]}, "structure": {"cell": {"a": 3.851, "c": 26.351}, "sites": [["Li", "4d", 0, 0.5, 0.25], ["La", "4e", 0, 0, 0.4183], ["Ti", "2a", 0, 0, 0], ["Ti", "4e", 0, 0, 0.1591], ["O", "4c", 0, 0.5, 0], ["O", "4e", 0, 0, 0.0731], ["O", "4e", 0, 0, 0.2261], ["O", "8g", 0, 0.5, 0.144]], "relaxed_in": "r²SCAN", "starting_structure": "a calculated one from the Materials Project"}, "ground_state": {"method": "r²SCAN", "program": "dft", "energy_above_hull_meV_per_atom": 15, "magnetic_order": "none"}, "notes_on_the_results": {"notes": ["By symmetry, the optical modes are 5A1g + 2B1g + 7Eg, seen in Raman spectra alone; 7A2u + 9Eu, seen in infrared spectra alone; and 2B2u, seen in neither.", "The Born charges, as means over directions and each element's atoms, are 1.19 for Li, 4.09 for La, 5.76 for Ti and −2.78 for O. A line's dipole needn't follow from the mean Born charges, since their principal values run from 1.02 to 1.54 for Li and from −5.43 to −1.32 for O."]}, "run_times": {"this_property": ["r²SCAN DFPT Γ-point phonons, permittivity and Born charges with their ground state (17 atoms, 81 k-points, further k-points of its own for the field's response): 31 s on 16 vCPUs (AMD EPYC).", "r²SCAN DFPT Γ-point phonons with their ground state (17 atoms, 288 k-points): 63 s on 16 vCPUs (AMD EPYC).", "Together these used 25 vCPU-minutes."]}}